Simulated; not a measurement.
{"formula": "YMgZnIn", "space_group": "F-43m", "property": "plasma frequency and Fermi velocity", "method": {"name": "r²SCAN", "program": "The DFT code and BoltzTraP2 26.3.1", "known_error": "In our tests on 28 metals, its plasma frequencies missed the measured ones by 13% in the median and were mostly too high, most of all in the magnets Fe and FeSn, at 1.7 and 2.6 times the measured."}, "notes": ["BoltzTraP2 interpolated the bands from 511 irreducible k-points. The sums over the Fermi surface are at 300 K, without spin–orbit coupling. The plasma frequency is Drude's, unscreened. All electrons are taken to have one mean free path λ, which isn't calculated. Correlations that make electrons heavier are left out."], "values": {"plasma_frequency_eV": 4.21, "rms_fermi_velocity_1e5_m_per_s": 7.78, "resistivity_times_mean_free_path_1e-16_ohm_m2": 22.6}, "structure": {"cell": {"a": 7.067}, "sites": [["Y", "4a", 0, 0, 0], ["Mg", "4b", 0.5, 0.5, 0.5], ["Zn", "4c", 0.25, 0.25, 0.25], ["In", "4d", 0.75, 0.75, 0.75]], "relaxed_in": "r²SCAN", "starting_structure": "a calculated one from the Alexandria database"}, "ground_state": {"method": "r²SCAN", "program": "dft", "energy_above_hull_meV_per_atom": 87, "magnetic_order": "none"}, "notes_on_the_results": {"notes": ["On their own k-mesh, these sums have 0.25 states per eV and atom at the Fermi level."]}, "run_times": {"this_property": ["r²SCAN single point with band energies, 7 runs (4 atoms, 8×8×8 k-mesh): from 8 s (bands at 45 k-points) to 22 s (bands at 320 k-points) on 4 vCPUs (AMD EPYC), summing to 95 s.", "BoltzTraP2, band interpolation and Boltzmann transport, 4 runs (4 atoms, 3 bands): from 8 s (45 irreducible k-points) to 10 s (511 irreducible k-points) on 4 vCPUs (AMD EPYC), summing to 34 s.", "Together these used 8.6 vCPU-minutes."]}}